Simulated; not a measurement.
{"formula": "CrFe3", "space_group": "Cmmm", "property": "magnetocrystalline anisotropy and orbital moments", "method": {"name": "r²SCAN with spin–orbit coupling, in the projected form, by second variation, summed by tetrahedra", "program": "dft", "known_error": "On 20 ferromagnetic metals in our tests, given their measured structures and orders, it had the measured easy direction for 16 and the anisotropy constant within a factor of two for 10, but another order can reverse its sign. r²SCAN has no unique form for spins that can tilt. On 60 random magnets with small cells, in the DFT code but with smearing, older PAW data and coarser k-meshes, the spin–orbit part in its multicollinear form, which we trust less, differed from the projected form's by a median of 21%, and had the other sign for 6. In the projected form, second variation came within 10% of self-consistent runs for 56 of the 58 of those that had both."}, "notes": ["The anisotropy field is 2K/M, the magnetic hardness is √(K/μ₀M²), and the bound on the energy product is for a coercivity as large as that field.", "The anisotropy is for 0 K, and includes the dipolar energy. We haven't tested the orbital moments against measurements.", "The remaining notes are on the crystal's structure and ground state.", "r²SCAN puts the magnetic metals Cr, Fe and Co too low in energy beside many of their compounds, so one that has been made can seem unstable, most of all where that element is among its competing phases.", "r²SCAN can give a metal moments that are too large, or that the real one lacks, and can choose the wrong order."], "values": {"anisotropy_constant_MJ_per_m3": 0.045, "anisotropy_energy_meV_per_magnetic_atom": 0.0032, "easy_axis": "a", "hard_axis": "b", "direction_is_clear_of_the_k_point_error": true, "anisotropy_field_T": 0.065, "magnetic_hardness_parameter": 0.14, "bound_on_the_energy_product_kJ_per_m3": 87, "spin_magnetisation_T": 1.73, "orbital_moments_μB": {"spins along a": {"Cr": -0.011, "Fe1": 0.048, "Fe2": 0.045}, "spins along c": {"Cr": 0.002, "Fe1": 0.048, "Fe2": 0.048}}}, "structure": {"cell": {"a": 2.861, "b": 3.986, "c": 8.071}, "sites": [["Cr", "2a", 0, 0, 0], ["Fe", "2d", 0, 0, 0.5], ["Fe", "4l", 0, 0.5, 0.2496]], "relaxed_in": "r²SCAN", "starting_structure": "a calculated one from the Alexandria database"}, "ground_state": {"method": "r²SCAN", "program": "dft", "energy_above_hull_meV_per_atom": 120, "magnetic_order": "ferrimagnetic"}, "notes_on_the_results": {"notes": ["In the calculated order, spins are parallel out to 2.45 Å, and opposed in all of the Cr–Fe2 pairs at 2.47 Å and in none of the Fe1–Fe2 pairs at 2.48 Å. An element's sites are numbered as they come in the structure. The real crystal's pattern can be another.", "Spin–orbit coupling is added to the collinear state by second variation. In r²SCAN the spin moments within atomic spheres are Cr −0.61, Fe1 2.73, Fe2 2.60 μB. The magnetic atoms are taken to be those of Cr, Fe1 and Fe2.", "The easiest direction is a. Spins along c cost 0.0032 meV per magnetic atom more, and along b, the hardest, 0.0251. The barrier between the first two is K = 0.045 MJ/m³, to within about 0.016 from the k-points and how they are summed.", "In meV per magnetic atom, the energy along c less that along a is made of −0.045 from spin–orbit coupling in second variation with smearing, +0.001 from removing the smearing and +0.048 from the dipolar fields between the atoms (without a sample's shape). Half the change in each element's spin–orbit energy is Cr +0.003, Fe −0.048. That splits what two elements cause together equally between them, and would add up to the first part if second order were exact.", "Orbital moments are means over a site's atoms, projected on orthogonalised (Löwdin) atomic orbitals, in second variation, and positive where parallel to the atom's spin.", "The dipolar part is summed over the spin density of the run without spin–orbit coupling. It leaves out each atom's field on itself, taking an atom to be all the points that lie nearest to it.", "In its projected form, r²SCAN sees the spin density only along the direction that is being tested, so a tilt of the spins away from that direction has no exchange field.", "The finest k-mesh has 9,000 points. The directions' energies are summed on it by tetrahedra, which have no smearing but converge more slowly with the k-mesh. The density, the spin and orbital moments and the elements' shares have a Gaussian smearing of 0.1 eV. The PAW data and the cutoff, of 561 eV, are the defaults of the DFT code."]}, "run_times": {"this_property": ["r²SCAN single point (4 atoms, 1,125 k-points, spin-polarised): 13 s on 4 vCPUs (Intel Xeon).", "NumPy and SciPy, dipolar sum over the spin density: 1 s on 4 vCPUs (Intel Xeon).", "r²SCAN single point with force-theorem magnetic anisotropy, continued from the converged state (4 atoms, 1,125 k-points, 9,000-point k-mesh for the non-self-consistent bands, spin-polarised): 2.0 min on 4 vCPUs (Intel Xeon).", "Together these used 9.1 vCPU-minutes."]}}